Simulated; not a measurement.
{"step": "COH* → CO* + H*", "face": "C54-TiSi₂(111)", "about": "Part of a network of reactions for the thermal atomic layer deposition of TiSi2 on itself. The slab was cut from the crystal at rev-vdW-DF2's lattice (a = 4.805, b = 8.267, c = 8.541 Å), and is 6.9 Å thick, with its lowest 42% of atoms held and Si outermost. In rev-vdW-DF2 it had the lowest surface energy of 26 endings of 9 low-index faces that aren't polar, each in its smallest cell, at chemical potentials midway between those of the film's equilibria with its two neighbouring solids. In rev-vdW-DF2's tests of this slab with Cl, CO and an adatom, a finer k-mesh than the energies' moved an energy of adsorption by up to 0.01 eV (1.1%), a wider cell (where the site was the same) by 0.006 eV (0.5%), and more held layers by 0.04 eV (3.5%), where the percentages are of those energies' mean size. The film is taken to be this form of the crystal, though it may grow in another, or be amorphous.", "method": "Plane-wave PAW DFT in our DFT code. rev-vdW-DF2 made the structures and vibrations, from starts that learned potentials proposed, and r²SCAN+rVV10, optB88-vdW and RPBE are single points on those structures. optB88-vdW is close kin to rev-vdW-DF2, so their agreement shows little, and RPBE has no dispersion, so it binds large fragments too weakly. A star marks what is adsorbed. Each fragment is alone in its cell on a clean face, where a film that grows is crowded and rough. Energies are electronic, with no zero-point energy unless they say so. The slab is Ti24Si48, with its lowest 30 atoms held, in a cell of 1.36 nm² by 22.5 Å, with a dipole correction. Its k-mesh is 2×2 shifted for structures and 3×3 for energies, which are extrapolated from a Gaussian smearing of 0.2 eV. Each energy had a search for lower electronic states. rev-vdW-DF2's also tested for a magnet, and the other methods have spin only where it found one. Wavenumbers are with the slab held still, so by the reduced mass the stretch of a bond to one of its atoms is too low, by up to about half where that atom is much the lighter. Reactants and products are each at their lowest found, and apart, from runs that aren't among those timed here. Atoms count as bonded within 1.22 times the sum of their covalent radii plus 0.1 Å, and hollows of different stacking aren't told apart.", "search": "The learned potential PET-MAD began 18 scans and 40 guesses with the bonds half made, and refined the lowest, which it also tried at 24 other places. Another learned potential climbed from 32 copies of the lowest tops. DFT tried 4 of the lowest paths, and a lower one may exist. Moves between sites and conformers are taken to be faster than the step. One calculator jumped between all these structures, which is the likely cause of any warning on its trajectory's energy.", "known_errors": ["Against 15 barriers of small molecules on Ru, Rh, Ir and NiAl, derived from measurements (three are those of functionals that match molecular beams, one of them RPBE), the mean absolute error was 0.41 eV (46% of the mean size) in rev-vdW-DF2, 0.50 (55%) in r²SCAN+rVV10, 0.35 (39%) in optB88-vdW and 0.16 (18%) in RPBE. On average rev-vdW-DF2 put the 7 from the gas 0.56 eV (77%) too low, the 5 splittings on the surface 0.29 eV (31%) too low and the 3 recombinations 0.28 eV (22%) too high. In rev-vdW-DF2, 29 differences between them of over 0.2 eV (0.87 on average) were 58% off, and 86% had the right sign. So rev-vdW-DF2 missed our pass mark (0.2 eV and 25%, with differences under 50% off and 85% right in sign). RPBE met it. Trends between faces are barely tested. No measured case had a halogen, a precursor or a large ligand, or was on Mo or a silicide.", "A random 162 steps were searched again on PET-MAD alone, about three times as hard and from another seed. In rev-vdW-DF2 its top was over 0.1 eV lower (about 14% of a typical barrier) in 24, and that much higher in 11. Only 10 of the lower ones were converged saddles that lead to the products, and those were at most 0.5 eV lower.", "As a test of the program alone, VASP made r²SCAN+rVV10 single points on the same structures for 1099 steps of smaller fragments without spin. Its barriers differed from our DFT code's by a mean 0.004 eV (0.6% of their mean size), and by at most 0.03."], "outcome": "The top is a saddle that was converged on DFT's forces, with a negative curvature along its mode. DFT relaxations from its two sides gave the structures before and after it. Those could stop at 0.05 eV/Å, so either may be a shelf and no true minimum.", "top_above_the_reactants_eV": {"rev-vdW-DF2": 0.56, "r²SCAN+rVV10": 0.65, "optB88-vdW": 0.58, "RPBE": 0.73, "range": "0.17 eV, 27% of their mean size (0.09 eV without RPBE)"}, "reaction_energy_eV": {"rev-vdW-DF2": -1.08, "r²SCAN+rVV10": -1.13, "optB88-vdW": -1.15, "RPBE": -1.22, "range": "0.14 eV, 12% of their mean size (0.07 eV without RPBE)", "signs": "agree"}, "rates": {"about": "By transition-state theory, at kT/h over the highest in free energy of the top and the two sides, with no tunnelling, diffusion or count of equivalent paths. Where two fragments meet, a constant is per site, and is to be multiplied by both coverages. The adsorbate's atoms vibrate harmonically on a rigid slab, with imaginary modes and those under 50 cm⁻¹ raised to that, which understates the entropy of what is loosely bound.", "°C": [200, 300, 400], "forward": {"rev-vdW-DF2_zero_point_change_to_the_top_eV": -0.17, "rev-vdW-DF2_prefactor_over_the_top_at_300_°C_per_s": "4.0e+12", "log10_rate_constant_per_s": {"rev-vdW-DF2": [8.4, 9.2, 9.7], "r²SCAN+rVV10": [7.5, 8.4, 9.1], "optB88-vdW": [8.1, 8.9, 9.5], "RPBE": [6.6, 7.6, 8.4], "range": [1.8, 1.6, 1.3], "range_without_RPBE": [0.9, 0.8, 0.6]}}, "backward": {"rev-vdW-DF2_zero_point_change_to_the_top_eV": -0.08, "rev-vdW-DF2_prefactor_over_the_top_at_300_°C_per_s": "1.5e+12", "log10_rate_constant_per_s": {"rev-vdW-DF2": [-4.4, -1.5, 0.6], "r²SCAN+rVV10": [-5.9, -2.7, -0.5], "optB88-vdW": [-5.5, -2.4, -0.2], "RPBE": [-7.8, -4.3, -1.8], "range": [3.4, 2.8, 2.4], "range_without_RPBE": [1.5, 1.2, 1.1]}}}, "in_rev-vdW-DF2": {"apart": {"COH*": "C to 2 Si and 2 Ti", "CO*": "C to 1 Ti", "H*": "H to 1 Si and 1 Ti"}, "along_the_path": {"before": {"eV_against_the_top_on_the_structures_mesh": -0.57, "parting_O2–H3_Å": 0.98, "bonded": "C to 2 Si and 2 Ti"}, "top": {"eV_against_the_top_on_the_structures_mesh": 0.0, "parting_O2–H3_Å": 1.3, "bonded": "C to 1 Si and 2 Ti; O to 1 Ti; H to 1 Si"}, "after": {"eV_against_the_top_on_the_structures_mesh": -1.42, "parting_O2–H3_Å": 4.63, "bonded": "C to 1 Ti; H to 1 Si and 1 Ti"}}, "at_the_top": {"bonds_to_the_slab_Å": {"C1–Si(s)": [1.93], "C1–Ti(s)": [2.05, 2.31], "O2–Ti(s)": [2.47], "H3–Si(s)": [1.81]}, "own_bonds_Å": {"C1–O2": 1.31}, "bader_charge_e": -1.53, "bader_charges_e": {"C1": -0.56, "O2": -1.07, "H3": 0.1}, "work_function_eV": {"clean": 4.68, "with_it": 4.71}, "d_band_centre_of_the_bonded_atoms_when_clean_eV": 1.08, "largest_move_of_a_slab_atom_Å": 0.34, "wavenumbers_cm-1": "1271i 146 323 381 423 455 605 1171 1268", "structure_Å": "C1 0.00 0.00 0.18; O2 1.07 0.44 0.78; H3 2.11 -0.32 0.56; Ti(s) 1.17 0.75 -1.67; Ti(s) -1.73 0.02 -0.93; Si(s) 0.10 -1.74 -0.65; Si(s) 2.65 -1.95 0.00"}}, "run_times": ["a search for a fragment's poses with the learned potential PET-MAD (75 atoms): 150 s on 16 vCPUs (AMD EPYC).", "a search for a step's saddles with the learned potential PET-MAD (75 atoms): 737 s on 16 vCPUs (Intel Xeon).", "rev-vdW-DF2 search for a saddle and its ends in our DFT code, with the learned potential PET-MAD choosing the steps, 2 runs (75 atoms): 514 to 1,219 s each on 16 vCPUs (Intel Xeon).", "rev-vdW-DF2 relaxation of a slab in our DFT code (72 atoms): 25 s on 16 vCPUs (AMD EPYC).", "rev-vdW-DF2 single point on a slab in our DFT code, with a search for lower electronic states, 3 runs (72 to 75 atoms): 15 to 327 s each on 16 vCPUs (AMD EPYC).", "r²SCAN+rVV10 single point on a slab in our DFT code, with a search for lower electronic states, 2 runs (72 to 75 atoms): 68 to 93 s each on 16 vCPUs (AMD EPYC).", "optB88-vdW single point on a slab in our DFT code, with a search for lower electronic states, 2 runs (72 to 75 atoms): 23 to 39 s each on 16 vCPUs (AMD EPYC).", "RPBE single point on a slab in our DFT code, with a search for lower electronic states, 2 runs (72 to 75 atoms): 31 to 34 s each on 16 vCPUs (AMD EPYC).", "searches for saddles and their ends with a learned potential, and not DFT (75 atoms): 19 s on one shared H100.", "rev-vdW-DF2 force constants of an adsorbate by finite differences in our DFT code (75 atoms): 755 s on 16 vCPUs (Intel Xeon)."]}